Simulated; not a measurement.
{"property": "energy of a planar fault in a random alloy", "host": "Ru", "host_structure": "hcp", "alloy": "Ru(1−x)Ta(x) at x = 0.167", "fault": "I2 stacking fault on (0 0 0 1)", "series": ["The I2 stacking fault on (0 0 0 1) in hcp Ru(1−x)Ta(x)"], "definition": "The energy is the excess over the same cell before it slips, for each unit of area. It's the mean over six planes, each slipped in turn, with no atoms changing places, and so with no segregation. The alloy is taken as random, in the host's structure, and needn't be stable so.", "method": "r²SCAN, with plane waves and PAW, in a leaning periodic cell of 72 atoms with no vacuum, and one fault in its 13 Å. The cell is a special quasirandom one of our own making, with as many guests in each plane, annealed so that their pairs, and the changes in those on slipping, are near a random alloy's. Its volume and c/a and atoms were relaxed. After each slip the atoms and the cell's height relaxed again. The plane waves faded out smoothly about a cutoff of 450 eV, with Gaussian smearing of 0.2 eV, and energies are taken to zero width. It was relaxed on 3×3×2 k-points, and its energy is on 6×6×4. The DFT code's search for lower electronic states ran on each final structure, on the coarser mesh, and included magnetic ones. PBEsol and RPBE repeated every slip as single points on r²SCAN's structures, at 360 and 360 eV. The structures were scaled by 0.996 for PBEsol and 1.011 for RPBE, which brings the pure host to that functional's own volume. There is no spin–orbit coupling, and no vibration or temperature. r²SCAN took 3 such cells, from different seeds, and the energy is their mean. The other methods took the first alone, and add r²SCAN's change from that to the mean. The details below are the first's.", "known_errors": "The changes from the pure host missed their check against six measured alloys, of Cu, Ag, Ni and Ge. All fell, as measured, but five fell too far, and the median error was 91% (19 mJ/m²). In Cu that can take the energy below zero, where the measured ones stay positive. The one semiconductor was GeSi, whose measured change is within its own error. Real alloys needn't be random. Denser k-meshes moved three metallic alloys' energies by about 2 mJ/m² or less, which is up to a third of a small one. Six pure metals in this short cell were within 3 mJ/m² of their own records, which is 16% for Ag. Dilute cells from different seeds can be alike, and then understate the error. ", "fault_energy_mJ_per_m2": {"r2SCAN": 358, "PBEsol": 357, "RPBE": 318}, "agreement": "The methods agree on the sign. They span 40, or 12% of their mean size.", "by_cell_r2SCAN_mJ_per_m2": [353, 345, 377], "by_slip_mJ_per_m2": {"r2SCAN": [470, 265, 307, 354, 413, 310], "PBEsol": [464, 272, 304, 348, 413, 312], "RPBE": [416, 239, 271, 312, 366, 272]}, "standard_deviation_of_single_slips_r2SCAN_mJ_per_m2": 76.2, "at_the_fault_r2SCAN": {"on_the_coarser_mesh_mJ_per_m2": 373, "expansion_along_the_normal_ang": 0.05, "bonds_across_a_plane": {"Ru–Ru": {"count": 25.0, "mean_ang": 2.747}, "Ru–Ta": {"count": 10.0, "mean_ang": 2.736}, "Ta–Ta": {"count": 1.0, "mean_ang": 2.922}}}, "before_the_slip_r2SCAN": {"a_ang": 2.743, "c_ang": 4.37, "a_over_the_host's": 1.0142, "bonds_in_the_cell": {"Ru–Ru": {"count": 300.0, "mean_ang": 2.712}, "Ru–Ta": {"count": 120.0, "mean_ang": 2.729}, "Ta–Ta": {"count": 12.0, "mean_ang": 2.911}}, "mean_bader_charges_e": {"Ta": 1.26, "Ru": -0.25}, "cell_ang": [[8.228, -4.751, 0.0], [0.0, 9.501, 0.0], [0.0, 0.0, 13.11]], "atoms_ang": ["Ta 1.408 0.817 1.035", "Ru 2.693 3.187 1.034", "Ru 4.128 0.800 1.176", "Ru 5.425 3.154 1.069", "Ru 6.867 0.755 1.102", "Ta -0.083 7.840 1.092", "Ru 1.398 5.518 1.108", "Ru 2.736 -1.631 1.165", "Ru 4.107 5.591 1.012", "Ru 5.467 -1.589 1.085", "Ru 6.834 -3.968 1.055", "Ru -0.024 3.195 1.126", "Ru 2.759 1.547 3.353", "Ta 4.018 3.916 3.121", "Ru 5.490 1.563 3.241", "Ru 6.849 3.916 3.318", "Ru 0.020 6.338 3.305", "Ru 1.376 -0.803 3.317", "Ru 2.751 6.323 3.285", "Ru 4.076 -0.813 3.237", "Ta 5.598 -3.106 3.224", "Ru 6.874 -0.778 3.305", "Ru 0.034 1.607 3.283", "Ru 1.298 3.948 3.260", "Ru 1.334 0.795 5.405", "Ru 2.739 3.190 5.432", "Ru 4.110 0.767 5.406", "Ta 5.519 3.136 5.487", "Ru 6.872 0.792 5.468", "Ru 0.015 7.883 5.429", "Ru 1.334 5.501 5.442", "Ru 2.739 -1.553 5.496", "Ta 4.049 5.628 5.585", "Ru 5.488 -1.556 5.468", "Ru 6.878 -3.947 5.506", "Ru 0.012 3.148 5.469", "Ta 2.758 1.585 7.537", "Ru 4.122 3.959 7.719", "Ta 5.630 1.532 7.827", "Ru 6.897 3.978 7.654", "Ru 0.054 6.335 7.635", "Ru 1.350 -0.789 7.599", "Ru 2.742 6.308 7.638", "Ru 4.141 -0.832 7.584", "Ru 5.511 -3.167 7.683", "Ru 6.886 -0.843 7.630", "Ru 0.023 1.594 7.645", "Ru 1.353 3.957 7.629", "Ta 1.301 0.846 9.990", "Ru 2.734 3.194 9.860", "Ru 4.094 0.771 9.854", "Ru 5.469 3.229 9.845", "Ru 6.927 0.738 9.853", "Ru -0.053 7.879 9.827", "Ru 1.360 5.499 9.840", "Ta 2.730 -1.656 9.687", "Ru 4.143 5.560 9.842", "Ru 5.497 -1.573 9.811", "Ru 6.831 -3.947 9.838", "Ru -0.015 3.195 9.813", "Ru 2.777 1.659 12.016", "Ru 4.084 3.993 12.028", "Ta 5.587 1.675 12.004", "Ru 6.874 4.022 11.946", "Ru 0.059 6.320 12.003", "Ru 1.341 -0.828 12.001", "Ru 2.728 6.343 12.015", "Ta 4.059 -0.773 12.123", "Ru 5.496 -3.175 12.009", "Ru 6.873 -0.800 12.022", "Ru -0.046 1.664 12.044", "Ru 1.341 3.957 12.004"]}, "run_times": ["r²SCAN relaxation of the perfect crystal, in the DFT code (2 atoms): 19 s on 8 vCPUs (AMD EPYC).", "r²SCAN relaxation and single point of the perfect alloy, in the DFT code, 3 runs (72 atoms): 961 to 975 s each on 16 vCPUs (AMD EPYC).", "r²SCAN relaxation and single point of the alloy, slipped on one plane, in the DFT code, 18 runs (72 atoms): 690 to 1,044 s each on 16 vCPUs (AMD EPYC).", "PBEsol search for the perfect crystal's volume, in the DFT code (2 atoms): 7 s on 8 vCPUs (AMD EPYC).", "PBEsol single points on r²SCAN's structures, in the DFT code, 7 runs (72 atoms): 234 to 314 s each on 16 vCPUs (AMD EPYC).", "RPBE search for the perfect crystal's volume, in the DFT code (2 atoms): 9 s on 8 vCPUs (AMD EPYC).", "RPBE single points on r²SCAN's structures, in the DFT code, 7 runs (72 atoms): 236 to 327 s each on 16 vCPUs (AMD EPYC)."]}